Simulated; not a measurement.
{"material": "Re₃B on Si(001)", "family": "metallic compounds on silicon and germanium", "design": {"semiconductor": "Si", "face": "(001)", "contact": "Re3B"}, "name": "Re₃B on Si(001)", "semiconductor": "Si", "semiconductor_face": "(001)", "contact": "Re3B", "contact_structure": "relaxed from COD 1511311", "contact_space_group": "Cmcm", "spin": "none, so any magnetic order is left out", "terminating_element": null, "segregated_element": null, "method": "Periodic cells of alternating semiconductor and contact, each with two interfaces and its own orientation of the contact, which takes the strain. The learned potential PET-MAD chose each cell's endings and arrangement. Our DFT code then relaxed all but the semiconductor's middle in r²SCAN (PAW, 480 eV). A barrier joins r²SCAN's Fermi level to the bulk's HSE06 band edges through the electrostatic potential in that middle, with spin–orbit coupling in the valence edge. It and the interface energy are means of the cell's two interfaces. The interface energy is against the bulk semiconductor and the strained contact, whose strain energy is the learned potential's, at the chemical potentials given, which are in the middle of any range that is left free, and against the pure element for any added atoms. That with no reservoir has each cell at the potentials that favour it least, of those that the two crystals allow. A relaxation has settled once its forces are under 0.12 eV/Å and the next step promises under 0.03 eV, or once they are under 0.35 eV/Å and two steps have gained under 0.03 eV.", "check_against_measurements": {"summary": "This method failed its comparison with measurements on such contacts. Against published barriers of 12 compound contacts on Si and Ge, half of them sputtered nitrides and most with one reading, it was 0.30 eV off (root mean square). The difference between two contacts was 0.36 eV off, which is worse than the 0.26 eV of predicting none, and had the right sign in only 7 of 18 pairs that differ by 0.2 eV or more. Three of the nitrides, including the worst miss, had an amorphous layer at the interface, which the calculation lacks, but it fails without them too. SiGe and interface energies are unchecked. So these values are this method's, and aren't known to be a real contact's.", "properties": {}}, "notes": ["every interface is clean and at 0 K; the search lets the outer 3 to 4 Å of each crystal mix, which for a reactive metal can take up most or all of the contact, as that may be only 11 Å thick", "the search is short and can miss the lowest arrangement, and the barriers have no image lowering or band bending", "the k-mesh is shifted to leave out the zone's centre, so states at a band's very edge aren't sampled; a negative barrier means that the Fermi level lies in the band, and its size is rough", "VASP supplied the band edges' small steps from the k-mesh to the true extrema, and the spin–orbit shift"], "electron_barrier_eV": 0.42, "hole_barrier_eV": 0.7, "hse06_band_gap_eV": 1.12, "interface_energy_J_per_m2": 1.19, "interface_energy_with_no_reservoir_J_per_m2": 1.29, "values_are": "means over the cells", "cells_without_a_result": 0, "barrier_standard_error_eV": 0.1, "barrier_standard_error_is": "from the 0.14 eV by which such a contact's cells usually scatter", "chemical_potentials_against_the_elements_eV": {"Si": 0.0, "Re": -0.15, "B": -0.45}, "cells": [{"contact_face": "(001)", "contact_strains_percent": [-0.3, -2.5], "area_angstrom2": 118.4, "formula": "B35Re108Si139", "electron_barrier_eV": 0.47, "hole_barrier_eV": 0.65, "interface_energy_J_per_m2": 1.27, "k_mesh": [4, 2, 1], "largest_force_eV_per_angstrom": 0.056, "relaxation_settled": true, "thickest_mixed_layer_angstrom": 0.0, "contact_atoms": 143, "contact_atoms_over_3.6_angstrom_from_the_semiconductors": 91, "structure_from_the_learned_potential": {"lattice_angstrom": [[3.846, 7.693, 0.0], [-11.539, 7.693, 0.0], [-3.859, 2.64, 37.446]], "species": ["Re", "Re", "Re", "Re", "Re", "Re", "Re", "Re", "Re", "B", "Re", "Re", "B", "Re", "B", "Re", "Re", "B", "Re", "Re", "B", "B", "B", "Re", "Re", "B", "B", "Re", "Re", "Re", "Re", "Re", "Re", "Re", "Re", "Re", "Si", "Si", "Si", "Si", "Si", "Si", "Si", "Si", "Si", "Si", "Si", "Si", "Si", "Si", "Si", "Si", "Si", "Si", "Si", "Si", "Si", "Si", "Si", "Si", "Si", "Si", "Si", "Si", "Si", "Si", "Si", "Si", "Si", "Si", "Si", "Si", "Si", "Si", "Si", "Si", "Si", "Si", "Si", "Si", "Si", "Si", "Si", "Si", "Si", "Si", "Si", "Si", "Si", "Si", "Si", "Si", "Si", "Si", "Si", "Si", "Si", "Si", "Si", "Si", "Si", "Si", "Si", "Si", "Si", "Si", "Si", "Si", "Si", "Si", "Si", "Si", "Si", "Si", "Si", "Si", "Si", "Si", "Si", "Si", "Si", "Si", "Si", "Si", "Si", "Si", "Si", "Si", "Si", "Si", "Si", "Si", "Si", "Si", "Si", "Si", "Si", "Si", "Si", "Si", "Si", "Si", "Si", "Si", "Si", "Si", "Si", "Si", "Si", "Si", "Si", "Si", "Si", "Si", "Si", "Si", "Si", "Si", "Si", "Si", "Si", "Si", "Si", "Si", "Si", "Si", "Si", "Si", "Si", "Si", "Si", "Si", "Si", "Si", "Si", "Re", "Re", "Re", "Re", "Re", "Re", "Re", "Re", "Re", "B", "B", "B", "Re", "B", "Re", "Re", "B", "Re", "Re", "B", "Re", "Re", "Re", "B", "Re", "B", "Re", "Re", "Re", "Re", "Re", "Re", "Re", "Re", "Re", "Re", "Re", "Re", "Re", "Re", "Re", "Re", "Re", "Re", "B", "B", "B", "B", "B", "B", "B", "B", "B", "Re", "Re", "Re", "Re", "Re", "Re", "Re", "Re", "Re", "Re", "Re", "Re", "Re", "Re", "Re", "Re", "Re", "Re", "Re", "Re", "Re", "Re", "Re", "Re", "Re", "Re", "Re", "B", "B", "B", "B", "B", "B", "B", "B", "B", "Re", "Re", "Re", "Re", "Re", "Re", "Re", "Re", "Re", "Re", "Re", "Re", "Re", "Re", "Re", "Re", "Re", "Re"], "cartesian_positions_angstrom": [[-8.08, 8.204, -14.639], [-6.781, 10.809, -14.637], [-3.34, 7.383, -14.521], [0.087, 3.941, -14.527], [-5.522, 13.362, -14.588], [-4.639, 4.796, -14.523], [-2.073, 9.944, -14.493], [1.356, 6.527, -14.47], [-1.221, 1.372, -14.48], [-6.585, 9.062, -13.285], [-9.155, 10.438, -13.303], [-10.425, 7.844, -13.302], [-7.884, 6.467, -13.208], [-4.433, 9.607, -13.235], [-5.304, 11.68, -13.206], [-2.282, 3.571, -13.193], [-1.007, 6.185, -13.186], [-3.167, 5.65, -13.161], [-7.866, 13.023, -13.24], [-5.723, 6.969, -13.203], [-4.444, 3.087, -13.125], [0.228, 2.221, -13.132], [1.515, 4.838, -13.099], [0.283, 8.723, -13.09], [-3.133, 12.137, -13.128], [-1.895, 8.267, -13.083], [2.782, 7.399, -13.078], [-6.826, 10.812, -11.91], [-8.048, 8.205, -11.879], [-3.41, 7.444, -11.708], [-4.607, 4.808, -11.74], [0.08, 3.955, -11.701], [-5.522, 13.351, -11.677], [1.411, 6.451, -11.548], [-1.165, 1.391, -11.614], [-2.045, 9.919, -11.576], [-5.675, 8.588, -11.275], [-2.13, 5.114, -11.221], [-10.161, 9.313, -11.264], [-4.402, 11.155, -11.16], [-8.933, 11.903, -11.185], [-0.866, 7.652, -11.104], [-3.472, 2.639, -11.047], [-7.673, 14.59, -11.157], [-7.001, 6.041, -10.996], [-7.651, 9.606, -9.91], [-3.665, 9.07, -9.808], [0.075, 5.446, -9.75], [-3.785, 6.113, -9.724], [-0.046, 2.652, -9.645], [-6.272, 13.471, -9.19], [-2.182, 1.863, -9.025], [-1.561, 9.629, -8.954], [2.456, 5.85, -9.006], [-5.888, 5.748, -8.856], [-5.692, 9.534, -8.64], [-9.59, 9.705, -8.59], [-1.853, 5.753, -8.506], [-5.796, 11.644, -7.591], [-9.687, 7.592, -7.587], [-1.935, 11.492, -7.54], [1.954, 7.69, -7.573], [-1.958, 3.709, -7.445], [-1.836, 7.804, -7.439], [1.966, 4.022, -7.442], [-5.8, 7.606, -7.366], [-7.646, 11.556, -6.112], [-7.699, 15.4, -6.144], [-3.814, 7.692, -6.106], [-3.871, 11.55, -6.171], [-7.779, 7.666, -6.127], [0.004, 3.847, -6.12], [0.08, 7.688, -6.116], [-3.892, 3.84, -6.112], [-7.693, 13.462, -4.76], [0.0, 1.923, -4.76], [-3.846, 9.616, -4.76], [-7.693, 5.77, -4.76], [-7.693, 9.616, -4.76], [0.0, 5.77, -4.76], [0.0, 9.616, -4.76], [-3.846, 5.77, -4.76], [-5.77, 9.616, -3.4], [-5.77, 13.462, -3.4], [-1.923, 5.77, -3.4], [-1.923, 9.616, -3.4], [-5.77, 5.77, -3.4], [-9.616, 9.616, -3.4], [1.923, 5.77, -3.4], [-1.923, 1.923, -3.4], [-5.77, 11.539, -2.04], [-9.616, 7.693, -2.04], [-1.923, 7.693, -2.04], [-1.923, 11.539, -2.04], [-5.77, 7.693, -2.04], [-9.616, 11.539, -2.04], [1.923, 7.693, -2.04], [-1.923, 3.846, -2.04], [-3.846, 7.693, -0.68], [-3.846, 11.539, -0.68], [0.0, 3.846, -0.68], [0.0, 7.693, -0.68], [-3.846, 3.846, -0.68], [-7.693, 7.693, -0.68], [-7.693, 11.539, -0.68], [3.846, 7.693, -0.68], [-3.846, 9.616, 0.68], [-7.693, 5.77, 0.68], [0.0, 5.77, 0.68], [0.0, 9.616, 0.68], [-3.846, 5.77, 0.68], [-7.693, 9.616, 0.68], [-7.693, 13.462, 0.68], [0.0, 1.923, 0.68], [-1.923, 5.77, 2.04], [-1.923, 9.616, 2.04], [-9.616, 9.616, 2.04], [1.923, 5.77, 2.04], [-1.923, 1.923, 2.04], [-5.77, 5.77, 2.04], [-5.77, 9.616, 2.04], [-5.77, 13.462, 2.04], [-1.923, 7.693, 3.4], [-1.923, 11.539, 3.4], [-9.616, 11.539, 3.4], [1.923, 7.693, 3.4], [-1.923, 3.846, 3.4], [-5.77, 7.693, 3.4], [-5.77, 11.539, 3.4], [-9.616, 7.693, 3.4], [0.0, 3.846, 4.76], [0.0, 7.693, 4.76], [-7.693, 7.693, 4.76], [-7.693, 11.539, 4.76], [3.846, 7.693, 4.76], [-3.846, 3.846, 4.76], [-3.846, 7.693, 4.76], [-3.846, 11.539, 4.76], [-0.096, 5.762, 6.121], [0.029, 9.613, 6.107], [-7.686, 9.613, 6.153], [-7.714, 13.466, 6.123], [0.054, 1.927, 6.132], [-3.827, 5.763, 6.145], [-3.897, 9.596, 6.095], [-7.65, 5.799, 6.122], [-1.95, 9.495, 7.366], [1.829, 5.654, 7.422], [-5.747, 13.594, 7.439], [-1.874, 2.031, 7.468], [-5.725, 5.85, 7.528], [-5.766, 9.547, 7.547], [-9.587, 9.648, 7.563], [-1.961, 5.705, 7.608], [1.86, 7.679, 8.524], [-1.878, 11.452, 8.579], [-5.704, 11.621, 8.654], [-2.109, 7.668, 8.925], [1.709, 3.836, 8.961], [-9.432, 7.769, 8.994], [-5.649, 7.692, 9.086], [-1.812, 3.823, 9.084], [-7.73, 14.932, 9.688], [-7.728, 12.018, 9.802], [-0.006, 8.042, 9.865], [-3.732, 11.469, 9.94], [-3.943, 3.222, 9.948], [-3.576, 8.351, 10.679], [-4.872, 5.407, 10.906], [-0.237, 3.078, 10.996], [1.029, 5.732, 11.103], [-8.274, 7.338, 11.137], [-7.031, 9.92, 11.155], [2.29, 8.289, 11.231], [-5.714, 12.528, 11.27], [-5.851, 7.703, 11.489], [-9.31, 11.144, 11.587], [-10.615, 8.563, 11.68], [-2.542, 4.329, 11.699], [-7.967, 13.628, 11.712], [-1.162, 6.859, 11.71], [-4.586, 10.288, 11.869], [-7.181, 5.204, 11.892], [0.165, 9.419, 11.834], [-2.707, 6.03, 13.035], [-1.422, 8.602, 13.045], [0.807, 2.566, 13.076], [-0.109, 4.639, 13.081], [2.079, 5.098, 13.083], [-3.54, 8.078, 13.163], [-8.246, 8.931, 13.153], [3.353, 7.724, 13.134], [-2.268, 10.66, 13.227], [-6.938, 11.441, 13.21], [-3.997, 3.498, 13.14], [-1.376, 2.136, 13.19], [1.191, 7.18, 13.197], [-9.481, 6.42, 13.227], [-6.06, 9.319, 13.205], [-4.846, 5.542, 13.28], [-4.794, 12.018, 13.31], [-9.298, 11.106, 14.484], [-1.201, 6.858, 14.459], [-10.587, 8.584, 14.512], [-2.459, 4.319, 14.483], [-8.019, 13.686, 14.513], [-5.904, 7.646, 14.578], [0.071, 9.434, 14.537], [-4.599, 10.238, 14.61], [-7.15, 5.177, 14.637], [-3.693, 6.562, 15.542], [-2.417, 9.1, 15.519], [-7.148, 9.951, 15.496], [-4.978, 3.969, 15.532], [-5.858, 12.53, 15.493], [0.966, 5.684, 15.47], [-8.417, 7.418, 15.483], [2.256, 8.269, 15.482], [-0.303, 3.154, 15.48], [-6.909, 8.229, 16.888], [-5.625, 10.785, 16.881], [1.24, 3.948, 16.851], [-8.182, 5.67, 16.865], [2.515, 6.506, 16.818], [-2.204, 7.382, 16.945], [-0.044, 1.392, 16.831], [-0.916, 9.936, 16.926], [-3.49, 4.83, 16.927], [-1.36, 5.348, 16.803], [-0.08, 7.89, 16.814], [-4.79, 8.732, 16.863], [-2.639, 2.788, 16.813], [-3.494, 11.313, 16.882], [-8.19, 12.164, 16.843], [-6.051, 6.194, 16.905], [-6.906, 14.734, 16.845], [-9.468, 9.612, 16.847], [-3.768, 6.581, 18.297], [-2.487, 9.143, 18.278], [-7.172, 9.981, 18.257], [-5.049, 4.007, 18.284], [-5.88, 12.546, 18.241], [0.963, 5.707, 18.199], [-8.449, 7.412, 18.253], [2.248, 8.264, 18.192], [-0.323, 3.142, 18.203], [-5.922, 7.734, 19.222], [-4.64, 10.293, 19.21], [-9.334, 11.147, 19.186], [-7.2, 5.164, 19.211], [-8.047, 13.706, 19.172], [-1.191, 6.857, 19.131], [-10.61, 8.584, 19.175], [0.093, 9.419, 19.115], [-2.474, 4.303, 19.127], [-2.782, 6.075, 20.48], [-1.493, 8.635, 20.451], [-6.182, 9.489, 20.583], [-4.059, 3.495, 20.455], [-4.902, 12.044, 20.558], [1.95, 5.207, 20.55], [-7.463, 6.91, 20.579], [3.227, 7.765, 20.52], [0.656, 2.633, 20.549], [-8.305, 8.958, 20.593], [-7.022, 11.53, 20.588], [-0.182, 4.682, 20.52], [-5.74, 14.081, 20.59], [1.104, 7.253, 20.52], [-3.613, 8.122, 20.618], [-1.472, 2.107, 20.514], [-2.334, 10.671, 20.624], [-4.905, 5.536, 20.621], [-5.949, 7.75, 21.96], [-4.664, 10.328, 21.967], [-9.362, 11.157, 21.933], [-7.241, 5.172, 21.964], [-8.068, 13.739, 21.927], [-1.274, 6.922, 21.854], [-10.653, 8.582, 21.928], [0.002, 9.463, 21.849], [-2.563, 4.331, 21.844]]}, "structure_relaxed_in_r2scan": {"lattice_angstrom": [[3.846, 7.693, 0.0], [-11.539, 7.693, 0.0], [-4.16, 2.862, 37.518]], "species": ["Re", "Re", "Re", "Re", "Re", "Re", "Re", "Re", "Re", "B", "Re", "Re", "B", "Re", "B", "Re", "Re", "B", "Re", "Re", "B", "B", "B", "Re", "Re", "B", "B", "Re", "Re", "Re", "Re", "Re", "Re", "Re", "Re", "Re", "Si", "Si", "Si", "Si", "Si", "Si", "Si", "Si", "Si", "Si", "Si", "Si", "Si", "Si", "Si", "Si", "Si", "Si", "Si", "Si", "Si", "Si", "Si", "Si", "Si", "Si", "Si", "Si", "Si", "Si", "Si", "Si", "Si", "Si", "Si", "Si", "Si", "Si", "Si", "Si", "Si", "Si", "Si", "Si", "Si", "Si", "Si", "Si", "Si", "Si", "Si", "Si", "Si", "Si", "Si", "Si", "Si", "Si", "Si", "Si", "Si", "Si", "Si", "Si", "Si", "Si", "Si", "Si", "Si", "Si", "Si", "Si", "Si", "Si", "Si", "Si", "Si", "Si", "Si", "Si", "Si", "Si", "Si", "Si", "Si", "Si", "Si", "Si", "Si", "Si", "Si", "Si", "Si", "Si", "Si", "Si", "Si", "Si", "Si", "Si", "Si", "Si", "Si", "Si", "Si", "Si", "Si", "Si", "Si", "Si", "Si", "Si", "Si", "Si", "Si", "Si", "Si", "Si", "Si", "Si", "Si", "Si", "Si", "Si", "Si", "Si", "Si", "Si", "Si", "Si", "Si", "Si", "Si", "Si", "Si", "Si", "Si", "Si", "Si", "Re", "Re", "Re", "Re", "Re", "Re", "Re", "Re", "Re", "B", "B", "B", "Re", "B", "Re", "Re", "B", "Re", "Re", "B", "Re", "Re", "Re", "B", "Re", "B", "Re", "Re", "Re", "Re", "Re", "Re", "Re", "Re", "Re", "Re", "Re", "Re", "Re", "Re", "Re", "Re", "Re", "Re", "B", "B", "B", "B", "B", "B", "B", "B", "B", "Re", "Re", "Re", "Re", "Re", "Re", "Re", "Re", "Re", "Re", "Re", "Re", "Re", "Re", "Re", "Re", "Re", "Re", "Re", "Re", "Re", "Re", "Re", "Re", "Re", "Re", "Re", "B", "B", "B", "B", "B", "B", "B", "B", "B", "Re", "Re", "Re", "Re", "Re", "Re", "Re", "Re", "Re", "Re", "Re", "Re", "Re", "Re", "Re", "Re", "Re", "Re"], "cartesian_positions_angstrom": [[-8.026, 8.156, -14.553], [-6.738, 10.726, -14.553], [-3.3, 7.306, -14.522], [0.116, 3.887, -14.521], [-5.487, 13.292, -14.515], [-4.601, 4.736, -14.486], [-2.033, 9.874, -14.495], [1.388, 6.451, -14.492], [-1.201, 1.312, -14.47], [-6.627, 9.054, -13.174], [-9.187, 10.391, -13.323], [-10.464, 7.814, -13.319], [-7.914, 6.442, -13.144], [-4.466, 9.556, -13.303], [-5.318, 11.635, -13.147], [-2.328, 3.542, -13.264], [-1.038, 6.128, -13.288], [-3.221, 5.639, -13.11], [-7.916, 12.984, -13.266], [-5.753, 6.954, -13.26], [-4.521, 3.083, -13.071], [0.178, 2.19, -13.103], [1.47, 4.818, -13.055], [0.222, 8.689, -13.21], [-3.16, 12.102, -13.197], [-1.955, 8.242, -13.055], [2.695, 7.391, -13.022], [-6.854, 10.799, -11.83], [-8.082, 8.187, -11.796], [-3.501, 7.438, -11.743], [-4.66, 4.821, -11.674], [0.008, 3.924, -11.729], [-5.551, 13.315, -11.603], [1.458, 6.345, -11.424], [-1.275, 1.401, -11.559], [-2.076, 9.856, -11.462], [-5.693, 8.57, -11.243], [-2.154, 5.121, -11.257], [-10.218, 9.28, -11.259], [-4.367, 11.107, -11.188], [-8.975, 11.83, -11.215], [-0.852, 7.577, -11.195], [-3.501, 2.614, -11.161], [-7.687, 14.57, -11.196], [-7.016, 6.001, -11.026], [-7.684, 9.582, -9.828], [-3.634, 8.923, -9.723], [0.014, 5.324, -9.724], [-3.753, 6.16, -9.681], [-0.112, 2.619, -9.624], [-6.343, 13.441, -9.123], [-2.36, 1.85, -8.994], [-1.332, 9.621, -8.984], [2.512, 5.868, -8.975], [-5.891, 5.696, -8.905], [-5.681, 9.515, -8.634], [-9.646, 9.697, -8.57], [-1.864, 5.738, -8.459], [-5.784, 11.618, -7.561], [-9.698, 7.58, -7.562], [-1.915, 11.462, -7.56], [1.951, 7.692, -7.542], [-1.984, 3.683, -7.422], [-1.839, 7.811, -7.445], [1.951, 4.019, -7.442], [-5.803, 7.569, -7.382], [-7.653, 11.554, -6.112], [-7.702, 15.407, -6.126], [-3.817, 7.686, -6.115], [-3.854, 11.548, -6.176], [-7.778, 7.663, -6.133], [-0.004, 3.849, -6.12], [0.07, 7.688, -6.107], [-3.907, 3.844, -6.101], [-7.693, 13.462, -4.76], [0.0, 1.923, -4.76], [-3.846, 9.616, -4.76], [-7.693, 5.77, -4.76], [-7.693, 9.616, -4.76], [0.0, 5.77, -4.76], [0.0, 9.616, -4.76], [-3.846, 5.77, -4.76], [-5.77, 9.616, -3.4], [-5.77, 13.462, -3.4], [-1.923, 5.77, -3.4], [-1.923, 9.616, -3.4], [-5.77, 5.77, -3.4], [-9.616, 9.616, -3.4], [1.923, 5.77, -3.4], [-1.923, 1.923, -3.4], [-5.77, 11.539, -2.04], [-9.616, 7.693, -2.04], [-1.923, 7.693, -2.04], [-1.923, 11.539, -2.04], [-5.77, 7.693, -2.04], [-9.616, 11.539, -2.04], [1.923, 7.693, -2.04], [-1.923, 3.846, -2.04], [-3.846, 7.693, -0.68], [-3.846, 11.539, -0.68], [0.0, 3.846, -0.68], [0.0, 7.693, -0.68], [-3.846, 3.846, -0.68], [-7.693, 7.693, -0.68], [-7.693, 11.539, -0.68], [3.846, 7.693, -0.68], [-3.846, 9.616, 0.68], [-7.693, 5.77, 0.68], [0.0, 5.77, 0.68], [0.0, 9.616, 0.68], [-3.846, 5.77, 0.68], [-7.693, 9.616, 0.68], [-7.693, 13.462, 0.68], [0.0, 1.923, 0.68], [-1.923, 5.77, 2.04], [-1.923, 9.616, 2.04], [-9.616, 9.616, 2.04], [1.923, 5.77, 2.04], [-1.923, 1.923, 2.04], [-5.77, 5.77, 2.04], [-5.77, 9.616, 2.04], [-5.77, 13.462, 2.04], [-1.923, 7.693, 3.4], [-1.923, 11.539, 3.4], [-9.616, 11.539, 3.4], [1.923, 7.693, 3.4], [-1.923, 3.846, 3.4], [-5.77, 7.693, 3.4], [-5.77, 11.539, 3.4], [-9.616, 7.693, 3.4], [0.0, 3.846, 4.76], [0.0, 7.693, 4.76], [-7.693, 7.693, 4.76], [-7.693, 11.539, 4.76], [3.846, 7.693, 4.76], [-3.846, 3.846, 4.76], [-3.846, 7.693, 4.76], [-3.846, 11.539, 4.76], [-0.084, 5.764, 6.117], [0.073, 9.617, 6.102], [-7.691, 9.607, 6.144], [-7.7, 13.47, 6.134], [0.052, 1.919, 6.135], [-3.825, 5.766, 6.139], [-3.887, 9.601, 6.081], [-7.652, 5.798, 6.128], [-1.918, 9.528, 7.314], [1.844, 5.646, 7.421], [-5.735, 13.606, 7.474], [-1.849, 2.04, 7.508], [-5.724, 5.83, 7.522], [-5.765, 9.554, 7.516], [-9.584, 9.619, 7.557], [-1.952, 5.72, 7.592], [1.854, 7.664, 8.535], [-1.821, 11.44, 8.604], [-5.66, 11.605, 8.645], [-2.059, 7.72, 8.843], [1.708, 3.807, 8.942], [-9.419, 7.791, 9.06], [-5.698, 7.695, 9.044], [-1.746, 3.874, 9.115], [-7.745, 14.848, 9.674], [-7.684, 12.004, 9.785], [0.007, 7.965, 9.894], [-3.705, 11.44, 9.916], [-3.872, 3.204, 9.987], [-3.471, 8.296, 10.698], [-4.799, 5.375, 10.93], [-0.192, 3.04, 11.099], [1.101, 5.719, 11.204], [-8.231, 7.311, 11.226], [-7.003, 9.888, 11.225], [2.347, 8.273, 11.27], [-5.63, 12.492, 11.29], [-5.748, 7.661, 11.455], [-9.322, 11.159, 11.496], [-10.574, 8.52, 11.621], [-2.397, 4.237, 11.74], [-7.84, 13.56, 11.732], [-1.058, 6.782, 11.816], [-4.513, 10.228, 11.859], [-7.101, 5.159, 11.886], [0.251, 9.35, 11.867], [-2.655, 5.976, 13.063], [-1.341, 8.548, 13.078], [0.904, 2.509, 13.061], [-0.004, 4.595, 13.217], [2.171, 5.057, 13.065], [-3.472, 8.036, 13.201], [-8.191, 8.906, 13.221], [3.453, 7.662, 13.114], [-2.198, 10.597, 13.246], [-6.861, 11.414, 13.302], [-3.932, 3.443, 13.138], [-1.288, 2.072, 13.292], [1.293, 7.162, 13.29], [-9.408, 6.382, 13.302], [-6.022, 9.254, 13.139], [-4.793, 5.501, 13.316], [-4.74, 11.987, 13.251], [-9.274, 11.102, 14.489], [-1.149, 6.822, 14.494], [-10.562, 8.55, 14.497], [-2.41, 4.273, 14.491], [-7.99, 13.666, 14.514], [-5.866, 7.634, 14.552], [0.137, 9.39, 14.545], [-4.606, 10.238, 14.57], [-7.155, 5.147, 14.593], [-3.643, 6.528, 15.568], [-2.38, 9.096, 15.531], [-7.078, 9.941, 15.574], [-4.944, 3.947, 15.55], [-5.815, 12.493, 15.568], [1.029, 5.664, 15.597], [-8.337, 7.39, 15.52], [2.32, 8.24, 15.604], [-0.237, 3.126, 15.604], [-6.971, 8.276, 17.035], [-5.675, 10.818, 17.038], [1.168, 3.994, 17.05], [-8.244, 5.706, 17.0], [2.462, 6.548, 17.031], [-2.278, 7.421, 17.028], [-0.107, 1.428, 17.03], [-0.998, 9.981, 17.015], [-3.561, 4.86, 17.019], [-1.417, 5.355, 16.825], [-0.14, 7.919, 16.822], [-4.824, 8.739, 16.81], [-2.703, 2.797, 16.835], [-3.534, 11.324, 16.822], [-8.237, 12.172, 16.806], [-6.099, 6.21, 16.86], [-6.94, 14.74, 16.803], [-9.511, 9.627, 16.81], [-3.876, 6.639, 18.32], [-2.596, 9.202, 18.299], [-7.294, 10.057, 18.316], [-5.162, 4.073, 18.311], [-6.001, 12.614, 18.302], [0.823, 5.793, 18.307], [-8.565, 7.486, 18.314], [2.102, 8.35, 18.301], [-0.464, 3.224, 18.311], [-5.991, 7.768, 19.216], [-4.713, 10.331, 19.214], [-9.41, 11.188, 19.209], [-7.276, 5.2, 19.209], [-8.119, 13.747, 19.197], [-1.286, 6.905, 19.199], [-10.684, 8.617, 19.191], [0.004, 9.472, 19.189], [-2.566, 4.345, 19.197], [-2.932, 6.151, 20.464], [-1.643, 8.716, 20.443], [-6.333, 9.566, 20.491], [-4.216, 3.582, 20.448], [-5.049, 12.126, 20.477], [1.796, 5.292, 20.476], [-7.606, 6.99, 20.485], [3.077, 7.853, 20.452], [0.513, 2.715, 20.47], [-8.484, 9.058, 20.706], [-7.19, 11.638, 20.705], [-0.354, 4.785, 20.681], [-5.911, 14.191, 20.703], [0.932, 7.367, 20.68], [-3.781, 8.223, 20.712], [-1.637, 2.22, 20.679], [-2.506, 10.773, 20.709], [-5.074, 5.646, 20.714], [-6.245, 7.901, 21.958], [-4.957, 10.484, 21.962], [-9.653, 11.31, 21.948], [-7.53, 5.339, 21.961], [-8.369, 13.912, 21.94], [-1.54, 7.056, 21.915], [-10.946, 8.75, 21.943], [-0.267, 9.614, 21.915], [-2.837, 4.476, 21.913]]}}, {"contact_face": "(010)", "contact_strains_percent": [5.7, -0.5], "area_angstrom2": 88.8, "formula": "B24Re84Si108", "electron_barrier_eV": 0.36, "hole_barrier_eV": 0.75, "interface_energy_J_per_m2": 1.12, "depth_of_the_deepest_atom_whose_bonding_differs_from_the_bulks_angstrom": 5.3, "k_mesh": [4, 2, 1], "largest_force_eV_per_angstrom": 0.119, "relaxation_settled": true, "thickest_mixed_layer_angstrom": 0.0, "contact_atoms": 108, "contact_atoms_over_3.6_angstrom_from_the_semiconductors": 76, "structure_from_the_learned_potential": {"lattice_angstrom": [[7.693, 0.0, 0.0], [0.0, 11.539, 0.0], [2.858, -1.078, 39.779]], "species": ["Re", "Re", "Re", "Re", "Re", "Re", "Re", "Re", "Re", "Re", "Re", "Re", "B", "B", "B", "B", "B", "B", "B", "B", "Re", "Re", "Re", "Re", "Re", "Re", "Re", "Re", "Re", "Re", "Re", "Re", "Si", "Si", "Si", "Si", "Si", "Si", "Si", "Si", "Si", "Si", "Si", "Si", "Si", "Si", "Si", "Si", "Si", "Si", "Si", "Si", "Si", "Si", "Si", "Si", "Si", "Si", "Si", "Si", "Si", "Si", "Si", "Si", "Si", "Si", "Si", "Si", "Si", "Si", "Si", "Si", "Si", "Si", "Si", "Si", "Si", "Si", "Si", "Si", "Si", "Si", "Si", "Si", "Si", "Si", "Si", "Si", "Si", "Si", "Si", "Si", "Si", "Si", "Si", "Si", "Si", "Si", "Si", "Si", "Si", "Si", "Si", "Si", "Si", "Si", "Si", "Si", "Si", "Si", "Si", "Si", "Si", "Si", "Si", "Si", "Si", "Si", "Si", "Si", "Si", "Si", "Si", "Si", "Si", "Si", "Si", "Si", "Si", "Si", "Si", "Si", "Si", "Si", "Si", "Si", "Si", "Si", "Si", "Si", "Re", "Re", "Re", "Re", "Re", "Re", "Re", "Re", "Re", "Re", "Re", "Re", "Re", "Re", "Re", "Re", "Re", "Re", "Re", "Re", "Re", "Re", "Re", "Re", "B", "B", "B", "B", "B", "B", "B", "B", "Re", "Re", "Re", "Re", "Re", "Re", "Re", "Re", "Re", "Re", "Re", "Re", "Re", "Re", "Re", "Re", "Re", "Re", "Re", "Re", "Re", "Re", "Re", "Re", "B", "B", "B", "B", "B", "B", "B", "B", "Re", "Re", "Re", "Re", "Re", "Re", "Re", "Re", "Re", "Re", "Re", "Re"], "cartesian_positions_angstrom": [[-0.024, 0.459, -17.48], [-0.024, 3.402, -17.48], [-0.019, 9.119, -17.399], [-0.021, 6.28, -17.399], [5.237, 1.932, -17.089], [2.448, 1.926, -17.077], [5.23, 4.87, -17.033], [5.23, 10.532, -17.037], [2.46, 10.527, -17.015], [2.458, 4.873, -17.017], [5.222, 7.701, -16.965], [2.469, 7.698, -16.946], [3.848, 0.462, -16.112], [3.84, 3.4, -16.112], [7.692, 1.93, -15.894], [3.854, 9.144, -15.816], [3.854, 6.256, -15.816], [7.694, 4.819, -15.741], [7.696, 10.58, -15.741], [7.693, 7.7, -15.648], [1.47, 3.349, -15.017], [1.47, 0.513, -15.015], [6.227, 3.347, -15.018], [6.226, 0.513, -15.019], [1.46, 9.172, -14.871], [1.457, 6.231, -14.871], [6.234, 9.172, -14.875], [6.234, 6.229, -14.873], [3.858, 1.931, -14.589], [3.852, 10.763, -14.308], [3.854, 4.642, -14.308], [3.855, 7.701, -14.217], [7.696, 1.929, -13.605], [1.713, 4.629, -12.95], [1.712, 10.767, -12.948], [5.993, 4.63, -12.946], [5.994, 10.772, -12.946], [1.704, 7.698, -12.883], [6.0, 7.704, -12.88], [3.857, 4.058, -11.796], [3.856, 11.339, -11.797], [3.855, 7.698, -11.639], [7.702, 4.061, -11.429], [0.009, 11.337, -11.428], [7.702, 7.7, -11.28], [3.852, 1.929, -10.594], [7.697, 1.929, -10.355], [3.848, 9.584, -10.229], [3.85, 5.814, -10.23], [7.697, 5.813, -9.945], [7.696, 9.585, -9.944], [1.986, 1.929, -9.03], [5.715, 1.928, -9.03], [5.704, 9.602, -8.764], [5.705, 5.792, -8.765], [1.994, 9.604, -8.762], [1.995, 5.791, -8.763], [5.744, 3.801, -7.529], [1.954, 3.8, -7.528], [5.744, 0.054, -7.53], [1.953, 0.055, -7.529], [5.739, 7.696, -7.408], [1.957, 7.697, -7.407], [3.849, 0.025, -6.131], [3.849, 3.822, -6.13], [3.848, 7.693, -6.058], [0.001, 0.022, -6.164], [0.002, 3.825, -6.164], [0.002, 7.693, -6.1], [3.846, 1.923, -4.76], [3.846, 5.77, -4.76], [3.846, 9.616, -4.76], [0.0, 1.923, -4.76], [0.0, 5.77, -4.76], [0.0, 9.616, -4.76], [5.77, 9.616, -3.4], [5.77, 1.923, -3.4], [5.77, 5.77, -3.4], [1.923, 9.616, -3.4], [1.923, 1.923, -3.4], [1.923, 5.77, -3.4], [5.77, 11.539, -2.04], [5.77, 3.846, -2.04], [5.77, 7.693, -2.04], [1.923, 11.539, -2.04], [1.923, 3.846, -2.04], [1.923, 7.693, -2.04], [0.0, 7.693, -0.68], [0.0, 0.0, -0.68], [0.0, 3.846, -0.68], [3.846, 7.693, -0.68], [3.846, 0.0, -0.68], [3.846, 3.846, -0.68], [0.0, 9.616, 0.68], [0.0, 1.923, 0.68], [0.0, 5.77, 0.68], [3.846, 9.616, 0.68], [3.846, 1.923, 0.68], [3.846, 5.77, 0.68], [1.923, 5.77, 2.04], [1.923, 9.616, 2.04], [1.923, 1.923, 2.04], [5.77, 5.77, 2.04], [5.77, 9.616, 2.04], [5.77, 1.923, 2.04], [1.923, 7.693, 3.4], [1.923, 11.539, 3.4], [1.923, 3.846, 3.4], [5.77, 7.693, 3.4], [5.77, 11.539, 3.4], [5.77, 3.846, 3.4], [3.846, 3.846, 4.76], [3.846, 7.693, 4.76], [3.846, 0.0, 4.76], [0.0, 3.846, 4.76], [0.0, 7.693, 4.76], [0.0, 0.0, 4.76], [1.993, 10.552, 7.396], [3.931, 5.725, 6.165], [3.84, 9.687, 6.157], [3.853, 1.892, 6.09], [7.681, 5.73, 6.139], [7.713, 9.684, 6.217], [7.678, 1.903, 6.154], [1.95, 5.865, 7.384], [1.392, 8.11, 7.715], [5.76, 1.226, 7.415], [5.748, 10.318, 7.396], [5.852, 5.463, 7.593], [1.946, 1.487, 7.359], [4.776, 2.223, 9.377], [7.472, 8.078, 9.412], [5.576, 6.472, 9.683], [2.045, 2.248, 9.617], [6.436, 4.016, 9.587], [2.133, 5.223, 9.666], [2.178, -0.679, 9.755], [2.333, 8.115, 9.826], [6.636, 0.639, 9.721], [5.614, 9.756, 9.687], [0.738, 9.513, 11.253], [0.744, 6.629, 11.202], [3.65, 6.596, 11.15], [3.644, 3.744, 11.035], [0.736, 3.752, 11.1], [3.642, 0.844, 11.102], [3.692, 9.543, 11.194], [0.798, 0.823, 11.195], [6.066, 8.072, 11.649], [6.069, 2.284, 11.614], [6.082, 5.177, 11.731], [6.094, -0.594, 11.784], [2.196, 8.062, 13.019], [2.223, 2.308, 12.96], [2.204, 5.156, 12.991], [2.229, -0.6, 13.05], [7.489, 9.479, 13.702], [7.48, 6.626, 13.67], [4.638, 3.72, 13.467], [4.649, 6.638, 13.528], [7.485, 3.713, 13.633], [4.66, 9.471, 13.571], [4.652, 0.881, 13.504], [7.491, 0.891, 13.661], [6.032, 5.161, 14.538], [6.049, 8.044, 14.611], [6.047, -0.577, 14.549], [6.029, 2.309, 14.575], [2.55, 3.732, 14.695], [2.536, 6.601, 14.714], [2.537, 9.501, 14.754], [2.54, 0.87, 14.704], [1.139, 5.162, 15.67], [1.137, 8.047, 15.69], [1.135, -0.576, 15.687], [1.146, 2.305, 15.679], [3.944, 5.165, 15.763], [3.934, 8.044, 15.789], [3.944, -0.575, 15.768], [3.936, 2.303, 15.767], [6.409, 3.743, 16.258], [6.407, 6.601, 16.27], [6.401, 9.511, 16.269], [6.404, 0.857, 16.262], [2.526, 6.612, 17.658], [2.526, 9.499, 17.646], [2.526, 0.852, 17.642], [2.53, 3.749, 17.652], [7.833, 5.181, 18.222], [7.824, 8.06, 18.22], [7.819, -0.596, 18.222], [7.823, 2.296, 18.218], [4.977, 5.182, 18.148], [4.981, 8.052, 18.154], [4.978, -0.599, 18.14], [4.98, 2.302, 18.136], [6.394, 6.618, 19.135], [6.389, 9.497, 19.141], [6.389, 0.852, 19.136], [6.393, 3.744, 19.136], [2.867, 5.192, 19.352], [2.869, 8.049, 19.34], [2.863, -0.608, 19.332], [2.861, 2.31, 19.332], [1.459, 6.623, 20.336], [1.454, 9.487, 20.298], [1.458, 0.852, 20.258], [1.45, 3.753, 20.302], [4.249, 6.621, 20.443], [4.244, 9.487, 20.403], [4.232, 0.853, 20.358], [4.244, 3.754, 20.401], [6.706, 5.192, 20.816], [6.706, 8.051, 20.819], [6.704, -0.6, 20.803], [6.703, 2.307, 20.802]]}, "structure_relaxed_in_r2scan": {"lattice_angstrom": [[7.693, 0.0, 0.0], [0.0, 11.539, 0.0], [2.941, -1.069, 39.708]], "species": ["Re", "Re", "Re", "Re", "Re", "Re", "Re", "Re", "Re", "Re", "Re", "Re", "B", "B", "B", "B", "B", "B", "B", "B", "Re", "Re", "Re", "Re", "Re", "Re", "Re", "Re", "Re", "Re", "Re", "Re", "Si", "Si", "Si", "Si", "Si", "Si", "Si", "Si", "Si", "Si", "Si", "Si", "Si", "Si", "Si", "Si", "Si", "Si", "Si", "Si", "Si", "Si", "Si", "Si", "Si", "Si", "Si", "Si", "Si", "Si", "Si", "Si", "Si", "Si", "Si", "Si", "Si", "Si", "Si", "Si", "Si", "Si", "Si", "Si", "Si", "Si", "Si", "Si", "Si", "Si", "Si", "Si", "Si", "Si", "Si", "Si", "Si", "Si", "Si", "Si", "Si", "Si", "Si", "Si", "Si", "Si", "Si", "Si", "Si", "Si", "Si", "Si", "Si", "Si", "Si", "Si", "Si", "Si", "Si", "Si", "Si", "Si", "Si", "Si", "Si", "Si", "Si", "Si", "Si", "Si", "Si", "Si", "Si", "Si", "Si", "Si", "Si", "Si", "Si", "Si", "Si", "Si", "Si", "Si", "Si", "Si", "Si", "Si", "Re", "Re", "Re", "Re", "Re", "Re", "Re", "Re", "Re", "Re", "Re", "Re", "Re", "Re", "Re", "Re", "Re", "Re", "Re", "Re", "Re", "Re", "Re", "Re", "B", "B", "B", "B", "B", "B", "B", "B", "Re", "Re", "Re", "Re", "Re", "Re", "Re", "Re", "Re", "Re", "Re", "Re", "Re", "Re", "Re", "Re", "Re", "Re", "Re", "Re", "Re", "Re", "Re", "Re", "B", "B", "B", "B", "B", "B", "B", "B", "Re", "Re", "Re", "Re", "Re", "Re", "Re", "Re", "Re", "Re", "Re", "Re"], "cartesian_positions_angstrom": [[-0.15, 0.443, -17.473], [-0.151, 3.411, -17.474], [-0.136, 9.116, -17.388], [-0.135, 6.278, -17.387], [5.144, 1.926, -16.96], [2.375, 1.928, -17.111], [5.149, 4.832, -16.946], [5.15, 10.564, -16.947], [2.364, 10.541, -17.069], [2.365, 4.853, -17.071], [5.139, 7.696, -16.898], [2.39, 7.697, -16.998], [3.708, 0.454, -16.093], [3.712, 3.401, -16.092], [7.729, 1.928, -15.888], [3.757, 9.155, -15.837], [3.752, 6.237, -15.838], [7.705, 4.818, -15.745], [7.705, 10.574, -15.744], [7.701, 7.697, -15.646], [1.471, 3.359, -15.014], [1.47, 0.496, -15.013], [6.275, 3.34, -14.99], [6.276, 0.515, -14.988], [1.469, 9.161, -14.882], [1.47, 6.232, -14.882], [6.24, 9.168, -14.866], [6.242, 6.226, -14.865], [3.866, 1.926, -14.577], [3.881, 10.745, -14.315], [3.883, 4.65, -14.315], [3.863, 7.695, -14.28], [7.736, 1.929, -13.586], [1.752, 4.643, -12.962], [1.751, 10.749, -12.961], [5.985, 4.662, -12.937], [5.984, 10.729, -12.937], [1.738, 7.696, -12.899], [6.007, 7.697, -12.878], [3.874, 4.046, -11.792], [3.872, 11.344, -11.791], [3.88, 7.695, -11.659], [7.714, 4.055, -11.464], [0.021, 11.335, -11.463], [7.724, 7.695, -11.308], [3.857, 1.925, -10.577], [7.705, 1.925, -10.35], [3.86, 9.58, -10.243], [3.86, 5.809, -10.243], [7.709, 5.808, -9.957], [7.709, 9.582, -9.956], [1.994, 1.925, -9.02], [5.72, 1.924, -9.024], [5.713, 9.595, -8.773], [5.713, 5.793, -8.773], [2.007, 9.596, -8.77], [2.007, 5.792, -8.771], [5.748, 3.802, -7.534], [1.958, 3.802, -7.531], [5.748, 0.047, -7.534], [1.958, 0.047, -7.531], [5.745, 7.694, -7.411], [1.963, 7.694, -7.411], [3.852, 0.023, -6.13], [3.852, 3.824, -6.13], [3.852, 7.693, -6.06], [0.004, 0.02, -6.166], [0.004, 3.826, -6.166], [0.006, 7.693, -6.103], [3.846, 1.923, -4.76], [3.846, 5.77, -4.76], [3.846, 9.616, -4.76], [0.0, 1.923, -4.76], [0.0, 5.77, -4.76], [0.0, 9.616, -4.76], [5.77, 9.616, -3.4], [5.77, 1.923, -3.4], [5.77, 5.77, -3.4], [1.923, 9.616, -3.4], [1.923, 1.923, -3.4], [1.923, 5.77, -3.4], [5.77, 11.539, -2.04], [5.77, 3.846, -2.04], [5.77, 7.693, -2.04], [1.923, 11.539, -2.04], [1.923, 3.846, -2.04], [1.923, 7.693, -2.04], [0.0, 7.693, -0.68], [0.0, 0.0, -0.68], [0.0, 3.846, -0.68], [3.846, 7.693, -0.68], [3.846, 0.0, -0.68], [3.846, 3.846, -0.68], [0.0, 9.616, 0.68], [0.0, 1.923, 0.68], [0.0, 5.77, 0.68], [3.846, 9.616, 0.68], [3.846, 1.923, 0.68], [3.846, 5.77, 0.68], [1.923, 5.77, 2.04], [1.923, 9.616, 2.04], [1.923, 1.923, 2.04], [5.77, 5.77, 2.04], [5.77, 9.616, 2.04], [5.77, 1.923, 2.04], [1.923, 7.693, 3.4], [1.923, 11.539, 3.4], [1.923, 3.846, 3.4], [5.77, 7.693, 3.4], [5.77, 11.539, 3.4], [5.77, 3.846, 3.4], [3.846, 3.846, 4.76], [3.846, 7.693, 4.76], [3.846, 0.0, 4.76], [0.0, 3.846, 4.76], [0.0, 7.693, 4.76], [0.0, 0.0, 4.76], [2.015, 10.633, 7.437], [3.939, 5.732, 6.156], [3.818, 9.684, 6.164], [3.89, 1.895, 6.09], [7.707, 5.726, 6.138], [7.756, 9.68, 6.242], [7.693, 1.905, 6.149], [1.973, 5.75, 7.401], [1.38, 8.012, 7.747], [5.789, 1.223, 7.447], [5.752, 10.298, 7.363], [5.863, 5.481, 7.579], [1.978, 1.555, 7.368], [4.733, 2.268, 9.432], [7.478, 8.104, 9.457], [5.487, 6.461, 9.657], [2.084, 2.26, 9.648], [6.475, 4.027, 9.564], [2.121, 5.202, 9.693], [2.17, -0.661, 9.774], [2.3, 8.129, 9.856], [6.641, 0.678, 9.72], [5.515, 9.797, 9.662], [0.748, 9.528, 11.266], [0.764, 6.63, 11.22], [3.632, 6.607, 11.194], [3.599, 3.75, 11.157], [0.733, 3.746, 11.097], [3.62, 0.856, 11.182], [3.675, 9.544, 11.24], [0.798, 0.833, 11.201], [6.064, 8.081, 11.583], [6.043, 2.282, 11.6], [6.06, 5.192, 11.696], [6.071, -0.58, 11.737], [2.181, 8.072, 13.044], [2.2, 2.309, 13.006], [2.166, 5.173, 13.022], [2.198, -0.573, 13.072], [7.413, 9.468, 13.657], [7.417, 6.672, 13.625], [4.669, 3.733, 13.509], [4.667, 6.643, 13.553], [7.436, 3.724, 13.61], [4.677, 9.496, 13.592], [4.676, 0.882, 13.536], [7.435, 0.896, 13.633], [6.063, 5.18, 14.566], [6.02, 8.064, 14.623], [6.064, -0.571, 14.592], [6.043, 2.313, 14.596], [2.494, 3.736, 14.7], [2.474, 6.621, 14.707], [2.478, 9.51, 14.731], [2.502, 0.88, 14.713], [1.097, 5.176, 15.67], [1.097, 8.066, 15.688], [1.098, -0.571, 15.679], [1.102, 2.303, 15.664], [3.859, 5.182, 15.754], [3.85, 8.061, 15.774], [3.857, -0.576, 15.767], [3.865, 2.308, 15.77], [6.399, 3.748, 16.244], [6.392, 6.616, 16.245], [6.395, 9.52, 16.259], [6.395, 0.862, 16.258], [2.46, 6.629, 17.65], [2.465, 9.509, 17.653], [2.453, 0.865, 17.654], [2.463, 3.746, 17.648], [7.78, 5.19, 18.232], [7.781, 8.061, 18.229], [7.789, -0.592, 18.223], [7.79, 2.318, 18.214], [4.959, 5.189, 18.069], [4.961, 8.063, 18.082], [4.96, -0.589, 18.081], [4.964, 2.314, 18.082], [6.324, 6.623, 19.124], [6.334, 9.504, 19.112], [6.346, 0.861, 19.094], [6.331, 3.757, 19.119], [2.855, 5.198, 19.326], [2.853, 8.056, 19.333], [2.836, -0.595, 19.336], [2.834, 2.315, 19.339], [1.442, 6.625, 20.288], [1.426, 9.492, 20.269], [1.433, 0.857, 20.241], [1.428, 3.769, 20.268], [4.229, 6.625, 20.392], [4.221, 9.499, 20.356], [4.212, 0.86, 20.314], [4.218, 3.762, 20.356], [6.738, 5.2, 20.799], [6.735, 8.057, 20.795], [6.729, -0.594, 20.769], [6.729, 2.311, 20.767]]}}], "notes_on_the_results": {"notes": ["the search could add or remove atoms at the chemical potentials given, as if from a reservoir, and the interface energy includes what that gained; had the two crystals been their only source, with pure elements left over, the same cells would give 1.29 J/m², or less if those elements reacted in turn"]}, "run_times": ["structure search with the learned potential PET-MAD, 7 runs (179 to 289 atoms): 714 to 1,567 s each on 16 vCPUs (AMD EPYC, Intel Xeon).", "r²SCAN relaxation in our DFT code (282 atoms): 472 s on 60 vCPUs (AMD EPYC).", "r²SCAN single point in our DFT code (282 atoms): 616 s on 60 vCPUs (AMD EPYC).", "r²SCAN relaxation in our DFT code (216 atoms): 340 s on 16 vCPUs (AMD EPYC).", "r²SCAN single point in our DFT code (216 atoms): 284 s on 16 vCPUs (AMD EPYC)."]}